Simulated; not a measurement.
{"property": "adsorption energy", "adsorbate": "Hf(MeCp)2Me(OMe)", "adsorbate_name": "methoxo(methyl)bis(methylcyclopentadienyl)hafnium", "adsorbate_formula": "C14H20HfO", "surface": "W(110), with half a layer of O in threefold hollows (2×1)", "series": ["Adsorption of compounds of Hf on W(110), with half a layer of O in threefold hollows (2×1), changing the ligands", "Adsorption of Hf(MeCp)2Me(OMe) on metals with adsorbed O, changing the metal, with its usual cover of O"], "definition": "The energy of the slab with one adsorbate, less those of the relaxed clean slab and the free adsorbate, so that a negative one means binding. It has no zero-point, thermal or spin–orbit term.", "method": "Plane-wave PAW DFT, with a dipole correction and Gaussian smearing of 0.2 eV, extrapolated to none. r²SCAN+rVV10 relaxed the slabs at a cutoff of 570 eV with a shifted 2×2 mesh, and their energies are single points with a shifted 3×3 mesh. rev-vdW-DF2 and vdW-DF2 each relaxed the lowest structure and its references again, with no search of its own (so a looser form may be lower in it) and with the slab scaled to its own lattice, at 510 eV (570 for vdW-DF2). The free adsorbate is in a box, at Γ with 0.01 eV of smearing, relaxed from a conformer that the learned potential OrbMol chose. The DFT code's cutoffs are the middle of a smooth edge, and its single points have its search for lower electronic states. The slab's runs have no spin.", "slab": "The slab was cut from the bulk crystal, with 4 atomic layers. The lowest 2 are held at the bulk's places. Its pattern was then repeated in a wider cell. Its cell has 96 W and 12 O, and one adsorbate on one side, which is 0.59 per nm².", "search": "The learned potential PET-MAD with D3 and another learned potential proposed poses from 240 starts and 48 further moves. DFT took a few steps in 17 trials, and went on to relax 7. The search was for the whole molecule, and didn't look for its reactions, whose products may lie much lower. A further search with PET-MAD, from 80 more starts, let the molecule's ligands slip on its metal, and DFT's trials include its best whole poses. Starts were put in contact, so a barrier may lie between the gas and a structure here.", "known_errors": "This sort of face wasn't checked against measurements. On others r²SCAN+rVV10 mostly bound small adsorbates too strongly, with mean errors of 23% for atoms, radicals and CO on bare metals, 31% for other molecules there and 41% on bare conducting compounds. Against the RPA on its own structures, on Cu, Ru, Mo and TiN, r²SCAN+rVV10 bound molecules more strongly by 0.42 eV on average (44%, in 38 cases), and atoms and radicals by 0.45 eV (12%, in 17). rev-vdW-DF2 did so by 21% and 13%. In 70 random cases, two searches that were at least as thorough as this one differed by over 0.05 eV in five (by up to 1.2 eV, or about 50%), and in a sixth only one of them found a minimum with the molecule whole. So a lower structure is missed in a few per cent or more. In 25 cases, 1.3 to 2 times the area moved the energy by 0.02 eV on average (1%), and 0.19 at most. On ten metallic faces two more held layers moved CO's and O's energies by 0.06 eV on average (2%), and by 0.13 at most.", "adsorption_energy_eV": {"r²SCAN+rVV10": -1.61, "rev-vdW-DF2": -1.37, "vdW-DF2": -0.82}, "agreement": "The 3 functionals agree on the sign. They span 0.79 eV, or 49% of r²SCAN+rVV10's value.", "lower_product_from_another_start": {"about": "So in r²SCAN+rVV10 the whole adsorbate is at best metastable. The barrier to this wasn't calculated and may be high, and other products may lie lower.", "binding": "It is split into C13H17HfO (bonded to the surface's O) and CH3 (bonded to the surface's W). Within the adsorbate 1 Hf–C bond opened.", "energy_from_the_same_zero_eV": {"r²SCAN+rVV10": -2.27, "rev-vdW-DF2": -1.91, "vdW-DF2": -1.33}}, "log10_of_the_desorption_rate_per_s": {"about": "Only an estimate, which takes the binding energy for the barrier. Its prefactor of 1e16 per second is assumed, and could be off by two or three powers of ten. Each 0.1 eV of error in the energy is about another, and r²SCAN+rVV10 mostly binds too strongly, so the true rate is probably higher, and may lie outside the range. A reaction may come first.", "150 °C": {"r²SCAN+rVV10": -3, "range_over_the_functionals": [-3, 6]}, "300 °C": {"r²SCAN+rVV10": 2, "range_over_the_functionals": [2, 9]}}, "in_r²SCAN+rVV10": {"geometry": {"about": "A bond here is a distance within 0.4 Å of the sum of two covalent radii, or 0.3 Å with H.", "binding": "1 of its C is bonded to 2 W of the surface.", "bonds_to_the_surface": {"adsorbate C (which had bonds to 3 H and 1 Hf) to surface W (which had 1 O among its neighbours)": {"ang": [2.32], "bond_index_ICOBI": [0.39]}, "adsorbate C (which had bonds to 3 H and 1 Hf) to surface W (which had 2 O among its neighbours)": {"ang": [2.6], "bond_index_ICOBI": [0.16]}}, "height_of_its_lowest_C_over_the_outermost_O_ang": 0.94, "its_most_changed_bonds_free_and_adsorbed_ang": {"Hf–C": [[2.257, 2.471], [2.491, 2.442], [2.501, 2.458], [2.53, 2.501]], "Hf–O": [[1.931, 1.909]], "C–O": [[1.388, 1.4]]}, "largest_move_in_the_slab_but_for_H_ang": {"W": 0.1}, "shortest_distance_to_its_periodic_images_ang": 5.96}, "parts_of_the_energy_eV": {"straining_the_slab": 0.15, "straining_the_adsorbate": 1.42, "between_its_periodic_images_without_the_slab": 0.0, "joining_the_two_in_those_shapes": -3.18}, "rVV10's_term_within_the_whole_eV": -0.94, "bader_charges_e": {"net_on_the_adsorbate's_atoms": 0.29, "at_its_closest_bonds_before_and_after": {"surface W (which had 1 O among its neighbours)": [0.39, 0.57], "adsorbate C (which had bonds to 3 H and 1 Hf)": [-0.44, -0.58], "surface W (which had 2 O among its neighbours)": [0.65, 0.72]}}, "dipole_of_the_free_adsorbate_debye": 1.68, "work_function_clean_and_covered_eV": [5.13, 3.55], "d_band_centre_of_the_clean_site_from_the_fermi_level_eV": {"W": -0.18}, "other_relaxed_structures": [{"binding": "1 of its C is bonded to 2 W of the surface.", "closest_bonds": ["adsorbate C (which had bonds to 3 H and 1 Hf) to surface W (which had 1 O among its neighbours), 2.33 Å", "adsorbate C (which had bonds to 3 H and 1 Hf) to surface W (which had 2 O among its neighbours), 2.62 Å"], "energy_from_the_same_zero_eV": -1.58}, {"binding": "Its O is bonded to 1 W of the surface; its Hf is bonded to 1 O of the surface.", "closest_bonds": ["adsorbate O (which had bonds to 1 C and 1 Hf) to surface W (which had 1 O among its neighbours), 2.09 Å", "adsorbate Hf (which had bonds to 11 C and 1 O) to surface O (which had bonds to 3 W), 2.39 Å"], "energy_from_the_same_zero_eV": -1.47}], "structure": {"about": "In Å, from the slab's nearest atom, with z along the outward normal.", "cell_ang": [[13.78, 0.0, 0.0], [-3.989, 12.308, 0.0], [0.0, 0.0, 32.0]], "adsorbate": ["Hf 2.82 0.49 3.40", "C 1.14 1.51 4.88", "C 0.41 1.23 3.70", "C -0.71 0.26 3.53", "C 0.95 2.05 2.69", "C 1.97 2.87 3.25", "C 2.07 2.55 4.61", "H 0.97 1.04 5.85", "H -0.76 -0.11 2.51", "H -1.67 0.75 3.75", "H -0.60 -0.59 4.21", "H 0.61 2.08 1.66", "H 2.55 3.61 2.71", "H 2.75 2.99 5.32", "C 4.50 -0.72 4.79", "C 5.03 -0.78 3.48", "C 5.28 -2.01 2.67", "C 5.33 0.56 3.10", "C 4.98 1.42 4.16", "C 4.45 0.63 5.21", "H 4.16 -1.57 5.36", "H 6.17 -1.88 2.05", "H 4.45 -2.26 2.00", "H 5.43 -2.88 3.31", "H 5.75 0.85 2.15", "H 5.10 2.50 4.16", "H 4.12 0.99 6.17", "C 3.03 0.45 0.94", "H 3.76 -0.31 1.24", "H 1.99 0.14 1.11", "H 3.25 1.48 1.24", "C 1.87 -2.61 3.38", "O 1.95 -1.21 3.37", "H 1.94 -2.98 2.35", "H 0.92 -2.92 3.81", "H 2.69 -3.04 3.96"], "nearest_atoms_of_the_slab": ["O 0.00 0.00 0.00", "W 4.06 0.70 -1.13", "W 1.67 -0.32 -1.14", "O 5.15 2.09 0.03", "O 1.84 -2.09 -0.01", "O 6.90 -0.02 0.00", "O 3.29 4.09 -0.01", "O 3.65 -4.12 -0.01", "O -1.80 2.05 -0.01", "W -0.16 1.72 -1.18", "W 2.23 2.83 -1.25", "W 3.47 -2.41 -1.18", "O 8.71 -2.06 -0.01", "W 5.87 -1.31 -1.22", "W 6.74 1.71 -1.17", "W 4.93 3.75 -1.17", "W 0.79 -3.35 -1.22", "O 1.46 6.14 -0.01", "W 7.69 -3.36 -1.21"]}}, "as_the_other_functionals_relaxed_it": {"rev-vdW-DF2": {"lattice_longer_by_percent": 0.3, "bond_from_its_C_to_W_ang": 2.34}, "vdW-DF2": {"lattice_longer_by_percent": 2.7, "binding": "1 of its C is bonded to 1 W of the surface.", "bond_from_its_C_to_W_ang": 2.42}}, "orbital_levels_from_the_vacuum_eV": {"about": "An empty level within 1.2 eV of the vacuum is left out.", "r²SCAN+rVV10": {"free_adsorbate": {"highest_filled": -5.34}}}, "runs_below": "They are those on the slab with its adsorbate, and any that ran out of memory. The references' had like inputs, and are left out with their warnings. The first steps were stopped after six on purpose, which the DFT code can call a failure.", "run_times": ["relaxations with a learned potential, and not DFT (144 atoms): 66 s on one shared H100.", "search for poses with the learned potential PET-MAD-S 1.6.0 and D3, 2 runs (144 atoms): 1,909 to 2,303 s each on 16 vCPUs (AMD EPYC).", "run in the DFT code that needed more memory, 16 runs: 195 to 666 s each on 8 vCPUs (AMD EPYC, Intel Xeon).", "r²SCAN+rVV10 first steps from several poses in the DFT code, 5 runs (144 atoms): 1,085 to 1,781 s each on 16 vCPUs (AMD EPYC, Intel Xeon).", "r²SCAN+rVV10 relaxation, 9 runs (144 atoms): 632 to 2,950 s each on 16 vCPUs (AMD EPYC, Intel Xeon).", "r²SCAN+rVV10 single point, 5 runs (144 atoms): 303 to 1,090 s each on 32 vCPUs (AMD EPYC, Intel Xeon).", "rev-vdW-DF2 relaxation, 2 runs (144 atoms): 642 to 1,242 s each on 16 vCPUs (AMD EPYC).", "rev-vdW-DF2 single point, 2 runs (144 atoms): 88 to 436 s each on 32 vCPUs (AMD EPYC, Intel Xeon).", "vdW-DF2 relaxation, 2 runs (144 atoms): 967 to 1,375 s each on 16 vCPUs (AMD EPYC, Intel Xeon).", "vdW-DF2 single point, 2 runs (144 atoms): 243 to 467 s each on 32 vCPUs (Intel Xeon)."]}